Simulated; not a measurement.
{"formula": "AlAs", "space_group": "F-43m", "property": "the optical frequencies, with the atoms that move in each", "method": {"name": "lattice dynamics at Γ, starting from the crystal as relaxed in r²SCAN+D3", "program": "our DFT code", "run_in": "r²SCAN+D3", "as_run": ["Our DFT code calculated the vibrations at Γ by perturbation theory in r²SCAN+D3, for the relaxed crystal."], "in_general": "The harmonic frequencies at the zone centre of the primitive cell are calculated in the ground state's own method and magnetic order, for a metal or an insulator. They leave out the longitudinal shift, anharmonicity and the rest of the zone, so they can't show that a crystal is stable. Against 15 or more crystals' measurements, r²SCAN's and HSE06's highest frequency was typically 2 or 3% off, more if soft. Our DFT code gives the force constants, or VASP the forces on displaced atoms, from which our own scripts take them. The scripts impose the crystal's symmetry and the acoustic sum rule, and find the modes."}, "notes": ["Our DFT code calculated the vibrations at Γ by perturbation theory in r²SCAN+D3, for the relaxed crystal."], "structure": {"cell": {"a": 5.653}, "sites": [["Al", "4a", 0, 0, 0], ["As", "4c", 0.25, 0.25, 0.25]], "relaxed_in": "r²SCAN+D3", "starting_structure": "a measured one from the Crystallography Open Database"}, "values": {"lowest_optical_vibration_at_Γ_in_cm⁻¹": 363, "highest_vibration_at_Γ_without_the_longitudinal_shift_in_cm⁻¹": 363}, "notes_on_the_results": {"notes": ["Optical vibrations at Γ in cm⁻¹: 363 (×3). Its kinetic energy is 74% Al and 26% As. In a polar crystal these are the transverse frequencies.", "Each element's frequency in cm⁻¹, if one of its atoms moved in every primitive cell, all in step, with the other atoms held, as a root mean square over sites and directions: Al 312 and As 187. That leaves out the forces between an atom and its own copies, the nearest 4.0 Å away, so an atom that moved alone could be far faster. The root mean square of all the frequencies at Γ, with the three acoustic ones as zero, is 257 cm⁻¹."]}, "run_times": {"this_calculation": ["Our DFT code, r²SCAN+D3 DFPT Γ-point phonons with their ground state (2 atoms, 7×7×7 k-mesh): 9 s on 4 vCPUs (Intel Xeon)."]}}